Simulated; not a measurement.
{"formula": "KPtUS3", "space_group": "Cmcm", "property": "Bader charges", "method": {"name": "r²SCAN, with Bader's analysis of the density", "program": "our DFT code", "known_error": "In our tests on over 100 crystals, our DFT code's and VASP's mean charges of an element differed by 0.01 e in the median, and by about 0.3 e at most, in perchlorates, where our DFT code's match a calculation with all the electrons."}, "notes": ["Sites are numbered by element in the order of the structure's list, and are given only where an element's atoms differ by 0.05 e or more.", "A Bader charge is not an oxidation state: in a salt it's usually smaller, and in an alloy it also counts how the atoms share the space.", "Our own script averages the atoms' charges, and gives any maximum of the density on a bond between two like atoms of a non-metal or metalloid to those atoms.", "Electrons between the atoms, as in an electride, count as an atom's unless the density has a maximum there.", "The values leave out spin–orbit coupling.", "The remaining notes are on the crystal's structure and ground state.", "A partly filled 5f shell has several states in r²SCAN, and a calculation can end in one that is up to 0.1 eV per atom above the lowest, with another gap and another ranking of the magnetic orders.", "The ground state's moments on uranium are the spins alone, without the orbital moments that spin–orbit coupling brings. The real moments on uranium, and their order, may be quite different, or they may vanish.", "r²SCAN puts the filled 5f levels of uranium too high and the empty ones too low, which can close a gap.", "r²SCAN can give a metal moments that are too large, or that the real one lacks, and can choose the wrong order."], "caution": "The crystal's structure or ground state is in some doubt; see the notes after the results.", "structure": {"cell": {"a": 3.908, "b": 14.187, "c": 10.222}, "sites": [["K", "4c", 0, 0.2539, 0.25], ["Pt", "4c", 0, 0.533, 0.25], ["U", "4a", 0, 0, 0], ["S", "4c", 0, 0.9361, 0.25], ["S", "8f", 0, 0.3725, 0.553]], "relaxed_in": "r²SCAN", "starting_structure": "a calculated one from the Open Quantum Materials Database"}, "values": {"mean_charges_e": {"K": 0.84, "Pt": -0.17, "U": 2.04, "S": -0.9}, "charges_of_unlike_sites_e": {"S1": -0.78, "S2": -0.96}, "mean_basin_volumes_Å3": {"K": 20.9, "Pt": 21.2, "U": 18.5, "S": 27.1}}, "ground_state": {"method": "r²SCAN", "program": "our DFT code", "energy_above_hull_meV_per_atom": 51, "magnetic_order": "antiferromagnetic", "kind_of_order_is_decided_in_this_method": false}, "notes_on_the_results": {"notes": ["The remaining notes are on the crystal's structure and ground state.", "The magnetic order is undecided, since the lowest states are too close to rank with confidence."]}, "run_times": {"this_property": ["Our DFT code, r²SCAN single point with Bader charges (24 atoms, 160 k-points, spin-polarised): 73 s on 16 vCPUs (AMD EPYC)."]}}